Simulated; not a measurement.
{"formula": "Ba2TeSe", "space_group": "R3m", "property": "orbital make-up of the electronic states", "method": {"name": "r²SCAN+rVV10, with Löwdin's projections of the states", "program": "our DFT code", "known_error": "In our tests on 61 crystals, our DFT code and VASP agreed within 0.05 eV on a centre and 1 point on a share nine times in ten, but another choice of orbitals often changes a share by 10 to 60% of itself, and typically moves a centre by 0.1 eV, or by 0.3 for an early metal's d and 0.7 for a metal's p."}, "notes": ["Our DFT code projects the states on free atoms' orbitals, made orthogonal by Löwdin's method, and our own script averages over energy, so counts and shares are approximate.", "A shell's centre is the mean energy of the middle 80% of its filled states, over all its element's atoms, and its marks are the means around their 10% and 90% points. Its count includes its share of the bonds, so a formally empty shell has one too.", "Energies are from the valence-band top, and states are counted down to −17 eV. A shell may have gaps between its marks, so its centre is a mean and needn't be a level. Weight in a distant band can pull a mark far out, and the centre too.", "The shares of the highest filled and the lowest empty state are means over any states that are degenerate with them. Those within 0.3 eV can differ, since a flatter band nearby can outweigh that state.", "The rest of the states lies in shells that aren't named, such as most elements' outer s, or in no orbital, as between the atoms. Most metals' empty p shells aren't projected on, so their neighbours' counts and shares take in part of that weight.", "The empty d shell of Ba is projected on for the shares, and not for the counts.", "The d shell of Ba is wide enough to take in part of the neighbours' states, so its weight in the filled states can be too high.", "These states are calculated without spin–orbit coupling, which would split Ba 5p, Se 4p and Te 5p.", "The remaining notes are on the crystal's structure and ground state.", "The gap in r²SCAN+rVV10 is typically 20 to 30% too narrow, by our tests.", "With spin–orbit coupling a gap in r²SCAN+rVV10 is usually too narrow, so it needn't be nearer the real one than the gap without."], "caution": "The crystal's structure or ground state is in some doubt; see the notes after the results.", "values": {"filled_shells": {"Ba 5p": {"electrons_per_atom": 6.0, "centre_eV": -12.5, "lower_mark_eV": -12.9, "upper_mark_eV": -11.9}, "Te 5s": {"electrons_per_atom": 1.9, "centre_eV": -9.19, "lower_mark_eV": -10.3, "upper_mark_eV": -9.1}, "Te 5p": {"electrons_per_atom": 5.4, "centre_eV": -0.9, "lower_mark_eV": -1.8, "upper_mark_eV": -0.3}, "Se 4p": {"electrons_per_atom": 5.5, "centre_eV": -1.11, "lower_mark_eV": -1.8, "upper_mark_eV": -0.5}}, "shares_within_0.3_eV_of_the_valence_band_top_percent": {"Te 5p": 66, "Se 4p": 20, "Ba 5d": 12, "the rest": 2}, "shares_within_0.3_eV_of_the_conduction_band_bottom_percent": {"Ba 5d": 91, "Se 4p": 2, "Te 5p": 1, "the rest": 5}, "shares_of_the_highest_filled_state_percent": {"Se 4p": 49, "Te 5p": 47, "the rest": 4}, "shares_of_the_lowest_empty_state_percent": {"Ba 5d": 94, "Se 4p": 1, "the rest": 5}}, "structure": {"cell": {"a": 4.686, "c": 24.909}, "sites": [["Ba", "3a", 0, 0, 0], ["Ba", "3a", 0, 0, 0.1599], ["Te", "3a", 0, 0, 0.5794], ["Se", "3a", 0, 0, 0.7478]], "relaxed_in": "r²SCAN+rVV10", "starting_structure": "a calculated one from the Alexandria database"}, "ground_state": {"method": "r²SCAN+rVV10", "program": "our DFT code", "energy_above_hull_meV_per_atom": 102, "magnetic_order": "none"}, "notes_on_the_results": {"notes": ["The highest energy at which Ba 5p holds most of the states is −12.22 eV, and the next band begins 1.20 eV above that.", "The remaining notes are on the crystal's structure and ground state.", "Another structure of this formula, one from Alexandria in space group R-3m, lies 90 meV per atom below the crystal."]}, "run_times": {"this_property": ["Our DFT code, r²SCAN+rVV10 single point with density of states, 2 runs (4 atoms, 6×6×6 k-mesh, 14×14×14 k-mesh for the density of states): 24 to 30 s each on 16 vCPUs (Intel Xeon).", "Of these, the runs added for the analysis of the shells (methods run: r²SCAN+rVV10) used 8.0 vCPU-minutes.", "Of these, the runs added for the analysis of the band edges (methods run: r²SCAN+rVV10) used 6.4 vCPU-minutes.", "A calculation may also rest on runs that weren't added for it."]}}